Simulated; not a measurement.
{"formula": "CsBiF6", "space_group": "R-3", "property": "orbital make-up of the electronic states", "method": {"name": "r²SCAN, with Löwdin's projections of the states", "program": "our DFT code", "known_error": "In our tests on 61 crystals, our DFT code and VASP agreed within 0.05 eV on a centre and 1 point on a share nine times in ten, but another choice of orbitals often changes a share by 10 to 60% of itself, and typically moves a centre by 0.1 eV, or by 0.3 for an early metal's d and 0.7 for a metal's p."}, "notes": ["Our DFT code projects the states on free atoms' orbitals, made orthogonal by Löwdin's method, and our own script averages over energy, so counts and shares are approximate.", "A shell's centre is the mean energy of the middle 80% of its filled states, over all its element's atoms, and its marks are the means around their 10% and 90% points. Its count includes its share of the bonds, so a formally empty shell has one too.", "What a shell has below the lowest energy that is counted, as in the 2s bands of N, O and F, is left out, so its count can be short.", "Energies are from the valence-band top, and states are counted down to −12 eV, or −17 for Cs 5p and Bi 6s. A shell may have gaps between its marks, so its centre is a mean and needn't be a level. Weight in a distant band can pull a mark far out, and the centre too.", "The shares of the highest filled and the lowest empty state are means over any states that are degenerate with them. Those within 0.3 eV can differ, since a flatter band nearby can outweigh that state.", "The rest of the states lies in shells that aren't named, such as most elements' outer s, or in no orbital, as between the atoms. Most metals' empty p shells aren't projected on, so their neighbours' counts and shares take in part of that weight.", "The empty d shell of Cs isn't projected on, so the other atoms' shares take in part of that weight.", "These states are calculated without spin–orbit coupling, which would split Bi 6p and Cs 5p.", "The remaining notes are on the crystal's structure and ground state.", "The gap of a halide in r²SCAN is typically 25 to 35% too narrow, by our tests."], "structure": {"cell": {"a": 7.975, "c": 8.173}, "sites": [["Cs", "3a", 0, 0, 0], ["Bi", "3b", 0, 0, 0.5], ["F", "18f", 0.0503, 0.2229, 0.6456]], "relaxed_in": "r²SCAN", "starting_structure": "a measured one from the Crystallography Open Database"}, "values": {"filled_shells": {"Cs 5p": {"electrons_per_atom": 6.0, "centre_eV": -3.06, "lower_mark_eV": -3.4, "upper_mark_eV": -1.6}, "Bi 6s": {"electrons_per_atom": 0.9, "centre_eV": -7.26, "lower_mark_eV": -7.3, "upper_mark_eV": -7.2}, "Bi 6p": {"electrons_per_atom": 0.8, "centre_eV": -2.74, "lower_mark_eV": -3.4, "upper_mark_eV": -1.9}, "F 2p": {"electrons_per_atom": 5.6, "centre_eV": -0.87, "lower_mark_eV": -2.9, "upper_mark_eV": -0.1}}, "shares_within_0.3_eV_of_the_valence_band_top_percent": {"F 2p": 98, "the rest": 2}, "shares_within_0.3_eV_of_the_conduction_band_bottom_percent": {"F 2p": 52, "Bi 6s": 36, "the rest": 12}, "shares_of_the_highest_filled_state_percent": {"F 2p": 98, "the rest": 2}, "shares_of_the_lowest_empty_state_percent": {"F 2p": 49, "Bi 6s": 32, "the rest": 19}}, "ground_state": {"method": "r²SCAN", "program": "our DFT code", "energy_above_hull_meV_per_atom": 0, "magnetic_order": "none"}, "notes_on_the_results": {"notes": ["The highest energy at which Cs 5p holds most of the states is −2.98 eV, with no empty range between that and the next filled states."]}, "run_times": {"this_property": ["Our DFT code, r²SCAN single point with density of states (8 atoms, 5×5×5 k-mesh, 11×11×11 k-mesh for the density of states): 8 s on 16 vCPUs (AMD EPYC)."]}}